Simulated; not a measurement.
{"formula": "Sr2TiO4", "space_group": "I4/mmm", "property": "the electronic and static permittivities, Born charges and optical vibrations at Γ", "method": {"name": "the dielectric response, starting from the crystal as relaxed in r²SCAN0", "program": "our DFT code", "run_in": "r²SCAN0", "as_run": ["Our DFT code calculated the response to a field and the vibrations at Γ by perturbation theory in r²SCAN0, for the relaxed crystal."], "by_quantity": ["birefringence: r²SCAN0, of the electrons alone, at long wavelengths; in size", "refractive index: r²SCAN0, of the electrons alone, at long wavelengths"], "in_general": "Perturbation theory gives the electronic permittivity and, except in most magnets, the Born charges. Where it can't take the ground state's functional, another stands in. Harmonic vibrations give the ions' part. Against measurements, r²SCAN's electronic permittivity was typically 5% off (HSE06's 2%), at worst 31% high or 66% low, and the top frequency 3%. Across 120 crystals, r²SCAN's static permittivity was typically 4% off below 20, and 21% above. Our DFT code gives the electrons' response and force constants. A repeat uses VASP. Our own scripts take slopes where runs give only forces or Berry phases, impose symmetry and sum rules, find the modes, and apply Gonze and Lee's formulas."}, "notes": ["Our DFT code calculated the response to a field and the vibrations at Γ by perturbation theory in r²SCAN0, for the relaxed crystal."], "structure": {"cell": {"a": 3.865, "c": 12.523}, "sites": [["Sr", "4e", 0, 0, 0.3546], ["Ti", "2a", 0, 0, 0], ["O", "4c", 0, 0.5, 0], ["O", "4e", 0, 0, 0.1572]], "relaxed_in": "r²SCAN0", "starting_structure": "a measured one from the Crystallography Open Database"}, "values": {"electronic_permittivity": 3.99, "static_permittivity": 47.1, "refractive_index": 1.999, "birefringence": 0.022, "lowest_optical_vibration_at_Γ_in_cm⁻¹": 122, "highest_vibration_at_Γ_without_the_longitudinal_shift_in_cm⁻¹": 591, "highest_vibration_at_Γ_with_the_longitudinal_shift_in_cm⁻¹": 751}, "notes_on_the_results": {"notes": ["Electronic permittivity ε∞, with the ions held: 4.02 in the plane of a and b and 3.94 along c, with a mean of 3.99. Well below the gap and above the vibrations, the mean gives a refractive index of 1.999, and the birefringence is 0.022, with the lower index for a field along c.", "Born charges in e, as means over directions: Sr +2.45, Ti +6.07 (principal values +5.16, +6.52 and +6.52), O1 −2.91 (principal values −5.21, −1.96 and −1.55), O2 −2.58 (principal values −3.67, −2.03 and −2.03).", "Static permittivity, with the ions free and the cell held: 61.9 in the plane of a and b and 17.5 along c, with a mean of 47.1. Of the 43.1 that the ions add to the mean, 29.2 comes from the vibration at 149 cm⁻¹ (kinetic energy 76% O and 24% Sr) and 7.73 from that at 202 cm⁻¹ (83% Ti and 14% Sr). The polar vibrations' mean frequency, weighted by what each adds and taken over inverse squares, is 165 cm⁻¹.", "Optical vibrations at Γ, without the longitudinal shift, in cm⁻¹: 122 (×2), 149* (×2), 202* (×2), 210, 222*, 258* (×2), 291 (×2), 325, 361*, 510*, 562* (×2), 591. Those marked * are infrared-active. The lowest one's kinetic energy is 100% Sr, and the highest one's 99% O. With the field that a long polar wave brings, the highest frequency in any direction is 751 cm⁻¹, and that vibration's kinetic energy is 81% O and 17% Ti."]}, "run_times": {"this_calculation": ["Our DFT code, r²SCAN0 DFPT Γ-point phonons with their ground state (7 atoms, 147 k-points): 16 min on 16 vCPUs (Intel Xeon).", "Our DFT code, r²SCAN0 single point (7 atoms, 75 k-points): 23 s on 16 vCPUs (Intel Xeon).", "Our DFT code, r²SCAN0 DFPT permittivity and Born charges with their ground state (7 atoms, 75 k-points): 73 s on 16 vCPUs (Intel Xeon).", "Together these used 4.8 vCPU-hours."]}}